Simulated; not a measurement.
{"defect": "interstitial H", "place": "6.8 Å from the electrode's outer plane at interface 1, in the amorphous Al₂O₃", "stack": "amorphous Al₂O₃ between Mo(110) electrodes with 6.2 more O per nm²", "series": ["Interstitial H, in a stack of amorphous Al₂O₃ between Mo(110) electrodes with 6.2 more O per nm², by its depth", "Interstitials in the middle of the oxide, in a stack of amorphous Al₂O₃ between Mo(110) electrodes with 6.2 more O per nm², by the element", "Interstitial H in the middle of the oxide, for amorphous Al₂O₃ between electrodes, by the electrode"], "model": "The clean cell has 259 atoms and an area of 112 Å², with sides of 10.3 and 10.9 Å. It repeats the electrode and the oxide with no vacuum, so it's a shorted capacitor with two interfaces, whose outer planes of metal are 19.3 Å apart. The electrode is 5 atomic planes of bcc Mo(110). It has r²SCAN's lattice. The oxide has 7 O atoms beyond its formula for each interface. So thin a glass lies partly in layers along the electrodes. The learned potential PET-MAD melted the oxide and cooled it over 19 ps to its bulk's density, with springs that kept the electrode whole and the layers from mixing. r²SCAN took one of 3 such stacks, in which less space charge was frozen than in the lowest, tried 14 local disturbances on it (none of the last round lowered it by over 0.06 eV), and relaxed its atoms and period. It is one model, and a real interface has many structures. A barrier comes from a straight line through the oxide's inner potentials, extended towards the metal, though in a glass they can bend. ", "method": "Plane-wave PAW DFT, with waves that fade out about a cutoff of 510 eV and end at 561, a shifted 2×2×1 k-mesh and 0.2 eV of Gaussian smearing, extrapolated to none. The meta-GGA r²SCAN and the screened hybrid HSE06 each relaxed all the atoms, and the meta-GGA LAK is a single point on r²SCAN's structures. Each functional's last run had a search for lower electronic states, and a free spin unless a note says otherwise. A hybrid gives the oxide the widest gap of these, and is the least suited to the metal. The learned potential PET-MAD relaxed 26 starts at this site. r²SCAN relaxed 3 of the resulting forms, and then the lowest with its ions moved as for a higher and a lower charge. HSE06 began from r²SCAN's lowest, from any near rival of another charge, and with those moves if a level lay near the Fermi level. Before r²SCAN's lowest form was chosen, another learned potential relaxed 64 distortions of the best so far, and r²SCAN relaxed 1 of the new forms that it gave. The lattice is the clean stack's. Every formation energy includes r²SCAN's step to a 4×4×1 mesh, which is +0.00 eV. The oxide's band edges are its bulk's in the same functional, lined up by the potential at its inner atoms. A glass's lie in the tails of its bands. The cell is neutral, so any charge on the defect comes from the electrodes, whose Fermi level sets it. Every value is for this cell's 8.9 × 10¹³ defects per cm², with no correction to a lone defect. Inside the oxide that density favours smaller charges, lowers a positive defect's levels and raises a negative one's. No value has vibrations or temperature.", "known_errors": "Against 10 measured barriers for electrons, in stacks with stoichiometric interfaces, HSE06 was 1.34 eV off on average (42% of their size), mostly too low. That failed our check, as it did no better between like cases than predicting no change. Against 8 measured barriers for electrons, in stacks with oxidised interfaces, HSE06 was 0.80 eV off on average (25% of their size), mostly too low. That failed our check, as it did no better between like cases than predicting no change. A defect's shift of the barrier had the measured sign in 9 of 9 cases in HSE06, as a median over sites, though 7 of those medians were under 0.1 eV. No formation energy or size of a shift was checked. Where this model's barriers differ from a real gate's, a defect inside the oxide can take another charge there, and its energy differs by about its charge times that. In r²SCAN, doubling the cell's area (at one k-point) lowered the formation energies of charged defects inside the oxide by 0.07 to 0.21 eV in HfO₂ (four cases, averaging 3.5% of their mean size) and by 0.4 to 0.5 eV in SiO₂ (three, 23%). It moved two in amorphous Al₂O₃ by −0.1 and +0.7 eV, the second of which had rebuilt the small cell's glass, and two at an interface by up to 0.06 eV. A harder search, from other random starts, agreed within 0.02 eV in 22 of 23 sampled cases, and lowered one O vacancy in a glass by 1.4 eV (23%). Both used only PET-MAD. Further starts from another learned potential lowered 5 of 50 cases by over 0.1 eV, by a median of 0.4 eV (19%) and up to 4.8, and the method says whether this case had those. No search annealed, so a lower form can still be missed, above all in a glass.", "notes": ["By a continuum model that is good to about a factor of two, with a charge of −1 its periodic copies raise the formation energy by roughly 0.1 eV, against a lone defect's between the same electrodes.", "Only places within 3 to 4 Å of one void were tried, and in a glass a search from 1 Å away has ended half an eV apart."], "conventions": "A formation energy exchanges atoms with H₂ molecules. Edges and peaks count from the Fermi level, and the near atoms' places from the defect, with z rising through the oxide from interface 1 to 2. The barrier runs from the Fermi level to the oxide's conduction edge, and HSE06's is for its own relaxed stack. The bands' shift fades towards a far electrode because the two are shorted. A peak is one in the density of Kohn–Sham states on the oxide's atoms near the defect, between −5 and +2.8 eV, and isn't a charge transition level. An orbital of both spins that lay wholly on those atoms would count as two states. The defect's charge state counts from the clean site, and is inferred from the count of electrons, the spin and the electrode's gain of Bader electrons, where those agree. Other charge states are given if they were found within 0.7 eV in r²SCAN, or 0.35 in HSE06. The electrode's gain is a tenth to four fifths of the charge, since the oxide's polarisation offsets part of it, and its outer layer can take part.", "formation_energy_eV": {"HSE06": 0.61, "LAK": 0.4, "r²SCAN": 0.48}, "inferred_charge_state": {"HSE06": "−1", "LAK": "−1", "r²SCAN": "−1"}, "electron_barrier_of_the_clean_interface_eV": {"HSE06": 1.69, "LAK": 1.5, "r²SCAN": 1.46}, "agreement_of_the_functionals": {"formation_energy": "the same sign in all, with a spread of 0.21 eV, or 42% of its mean size"}, "relaxed_structure": {"HSE06": {"bonds_angstrom": {"H260": {"Al174": 1.59}}, "broken_bonds_angstrom": {"O147–Al174": 2.67}, "largest_move_of_a_host_atom_angstrom": {"within 5 Å": 0.71, "beyond": 0.12}, "near_atoms_angstrom": {"H260": [0.0, 0.0, 0.0], "Al174": [0.17, -1.14, -1.09], "O152": [-1.1, -0.54, -2.29], "O196": [-1.28, -1.86, 1.42], "O172": [1.95, -1.32, -1.4], "O86": [1.65, -1.83, 1.35], "O164": [0.22, 2.13, 1.94], "O191": [-0.2, -2.85, -0.63], "Al132": [-1.86, -0.4, 2.23], "O139": [-2.39, 1.1, 1.43], "O180": [-0.55, 3.06, -0.22], "Al199": [-1.44, 2.61, 1.25], "Al238": [0.21, -2.58, 2.03], "Al241": [-2.83, -0.48, -1.63], "Al107": [1.06, 3.14, 0.59], "O149": [-2.92, 1.3, -1.39], "O89": [2.76, 2.31, 0.57]}}, "r²SCAN": {"bonds_angstrom": {"H260": {"Al174": 1.59}}, "broken_bonds_angstrom": {"O147–Al174": 2.71}, "largest_move_of_a_host_atom_angstrom": {"within 5 Å": 0.73, "beyond": 0.12}}}, "other_minima_without_the_electronic_search": {"r²SCAN": [{"eV_higher": 0.05, "bonded_to": "one Al"}, {"eV_higher": 0.78, "bonded_to": "one O"}, {"eV_higher": 0.9, "bonded_to": "one O"}]}, "electrons": {"HSE06": {"oxide_edges_nearest_the_defect_in_the_clean_stack_eV": {"valence": -3.78, "conduction": 1.66}, "those_edges_as_the_layer_of_defects_shifts_them_eV": {"valence": -3.39, "conduction": 2.05}, "peaks_that_it_adds_in_that_gap": [{"eV": -2.93, "state": "filled", "states_on_the_near_atoms": 1.8, "mostly_on": ["H260", "O152"]}], "bader_electrons_gained_by_the_electrode": -0.47, "bader_charges": {"H260": -0.74, "Al174": 2.5}, "their_changes_from_the_clean_stack": {"Al174": -0.07}, "spin_on_the_near_atoms_muB": 0.0, "shift_of_the_oxide's_bands_eV_by_distance_from_that_interface": {"4 Å": 0.3, "7 Å": 0.38, "10 Å": 0.31, "13 Å": 0.21, "16 Å": 0.09}}, "LAK": {"oxide_edges_nearest_the_defect_in_the_clean_stack_eV": {"valence": -3.0, "conduction": 1.48}, "those_edges_as_the_layer_of_defects_shifts_them_eV": {"valence": -2.62, "conduction": 1.86}, "peaks_that_it_adds_in_that_gap": [{"eV": -2.44, "state": "filled", "states_on_the_near_atoms": 1.7, "mostly_on": ["H260", "O152"]}], "bader_electrons_gained_by_the_electrode": -0.47, "bader_charges": {"H260": -0.77, "Al174": 2.53}, "their_changes_from_the_clean_stack": {"Al174": -0.05}, "spin_on_the_near_atoms_muB": 0.0, "shift_of_the_oxide's_bands_eV_by_distance_from_that_interface": {"4 Å": 0.3, "7 Å": 0.38, "11 Å": 0.31, "13 Å": 0.22, "16 Å": 0.1}}, "r²SCAN": {"oxide_edges_nearest_the_defect_in_the_clean_stack_eV": {"valence": -2.93, "conduction": 1.44}, "those_edges_as_the_layer_of_defects_shifts_them_eV": {"valence": -2.56, "conduction": 1.81}, "peaks_that_it_adds_in_that_gap": [{"eV": -2.34, "state": "filled", "states_on_the_near_atoms": 1.7, "mostly_on": ["H260", "O152"]}], "bader_electrons_gained_by_the_electrode": -0.45, "bader_charges": {"H260": -0.75, "Al174": 2.51}, "their_changes_from_the_clean_stack": {"Al174": -0.06}, "spin_on_the_near_atoms_muB": 0.0, "shift_of_the_oxide's_bands_eV_by_distance_from_that_interface": {"4 Å": 0.29, "7 Å": 0.37, "11 Å": 0.3, "13 Å": 0.21, "16 Å": 0.1}}}, "run_times": ["search of the defect's forms with the learned potential PET-MAD (260 atoms): 297 s on 16 vCPUs (AMD EPYC).", "relaxation with r²SCAN, 7 runs (259 to 260 atoms): 69 to 678 s each on 16 vCPUs (AMD EPYC).", "single point with r²SCAN, 5 runs (259 to 260 atoms): 278 to 1,415 s each on 16 vCPUs (AMD EPYC).", "relaxations with a learned potential, and not DFT (260 atoms): 13 s on one shared H100.", "single point with HSE06, 2 runs (259 to 260 atoms): 155 to 158 s each on one H200.", "relaxation with HSE06, 2 runs (259 to 260 atoms): 38 to 41 s each on one H100.", "single point with HSE06, 2 runs (259 to 260 atoms): 148 to 181 s each on one H100.", "relaxation with HSE06 (260 atoms): 43 s on one H200.", "single point with LAK, 3 runs (259 to 260 atoms): 894 to 1,741 s each on 16 vCPUs (AMD EPYC)."]}